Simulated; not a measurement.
{"formula": "Cs3Bi2UTe6", "space_group": "C2/m", "property": "refractive index and optical absorption", "method": {"name": "r²SCAN+rVV10 by independent particles, moved to HSE06's gap, without excitons, local fields, phonons or spin–orbit coupling", "program": "dft", "known_error": "In our test on PbTe, whose gap spin–orbit coupling nearly closes, this method falsely made it a solar cell of 28% efficiency."}, "notes": ["Spin–orbit coupling, which is left out, splits a partly filled f shell, and may change the gap and this spectrum markedly.", "The onsets share the error of HSE06's gap. We have no test on such magnets, and in our tests on four magnetic dioxides of actinides HSE06 missed the measured gap by 0.3 eV on average.", "The remaining notes are on the crystal's structure and ground state.", "A partly filled 5f shell has several states in r²SCAN, and a calculation can end in one that is up to 0.1 eV per atom above the lowest, with another gap and another ranking of the magnetic orders.", "The ground state's moments on uranium are the spins alone, without the orbital moments that spin–orbit coupling brings. The real moments on uranium, and their order, may be quite different, or they may vanish.", "With moments on an open 5f shell, the gap in r²SCAN+rVV10 was typically one to two thirds of HSE06's in our tests, both without spin–orbit coupling, which may narrow them.", "With spin–orbit coupling a gap in r²SCAN+rVV10 is usually too narrow, so it needn't be nearer the real one than the gap without.", "r²SCAN+rVV10 can choose the wrong magnetic order, or give one to a crystal that really has none."], "caution": "Some of these results are doubtful; see the notes after them.", "structure": {"cell": {"a": 7.999, "b": 13.855, "c": 9.245, "beta": 106.77}, "sites": [["Cs", "2a", 0, 0, 0], ["Cs", "4g", 0, 0.334, 0], ["Bi", "4h", 0, 0.1667, 0.5], ["U", "2d", 0, 0.5, 0.5], ["Te", "4i", 0.229, 0, 0.6946], ["Te", "8j", 0.233, 0.3321, 0.6951]], "relaxed_in": "r²SCAN+rVV10", "starting_structure": "a calculated one from the Alexandria database"}, "values": {"refractive_index_at_long_wavelengths": 2.8, "electronic_permittivity": 7.85, "refractive_index_at_589_nm": 3.0, "refractive_index_at_589_nm_by_polarisation": {"perpendicular to the ab plane": 2.88, "at 18° from a": 3.05, "at 18° from b": 3.09}, "birefringence_at_long_wavelengths": 0.288, "birefringence_at_589_nm": 0.21, "abbe_number": null, "onset_of_direct_absorption_at_1_per_μm_eV": 1.72, "onset_above_band_gap_eV": 0.25, "onset_of_direct_absorption_at_10_per_μm_eV": 3.27, "direct_absorption_at_589_nm_per_μm": 5.6, "efficiency_of_an_ideal_solar_cell_0.5_μm_thick_by_direct_absorption_percent": 23.8}, "ground_state": {"method": "r²SCAN+rVV10", "program": "dft", "energy_above_hull_meV_per_atom": 0, "magnetic_order": "antiferromagnetic"}, "notes_on_the_results": {"notes": ["Spin–orbit coupling takes much of r²SCAN+rVV10's gap, so this spectrum, which lacks it, may be far from the real one.", "Every transition is moved up by 0.89 eV, which makes the least direct gap 1.50 eV, as in HSE06. The band gap in HSE06 is 1.47 eV, and without phonons nothing is absorbed between the two.", "The transition across r²SCAN+rVV10's least direct gap is forbidden or nearly so: its Kane energy 2|p|²/m is under 0.01 eV. The first transition at that point whose mean Kane energy is 1 eV or more lies 1.86 eV higher.", "Some polarisation reaches 1 per μm at 1.70 eV, and at 2.16 eV all of them do, a spread of 0.46 eV. The first polarisation lies at 7° from a and the last perpendicular to the ab plane, 87° apart.", "Up to 8 eV, the mean ε₂, smoothed by 0.1 eV, has peaks of 2.1 at 1.9 eV, 18 at 3.8 eV and 6.1 at 6.7 eV.", "Light of 589 nm lies above the direct gap, so the index there is the real part of a complex one, which we haven't tested and which can change fast with the wavelength. The mean index rises by 0.2061 from 656 to 486 nm, for an Abbe number of 9.7, which doesn't count, since the crystal absorbs at or near those wavelengths.", "Sunlight (AM1.5G) offers 30.2 mA/cm² above the band gap of 1.47 eV, of which a film 500 nm thick on a mirror, with no reflection at its front, absorbs 22.2. With only the radiative loss of a perfect absorber with that gap, a film's efficiency would be 23.8%. That is as uncertain as the absorption near the edge.", "The shift exceeds the gap that it corrects, so the strength of the absorption near the edge is uncertain. Where that absorption is strong, the index is uncertain too, even at long wavelengths. In a magnet one shift for all transitions is crude, and those within an ion's own shell, which colour many such crystals, are missing. With Bi and uranium, spin–orbit coupling could lower the edge by anything from almost nothing to about 1.2 eV, and no value from this spectrum is corrected for that. If p, d or f levels of Bi, uranium and Te form a band edge, spin–orbit coupling mixes them, which can brighten a weak or forbidden transition, though not one that parity forbids, and can shrink the spread between polarisations. r²SCAN+rVV10 misplaces the f levels of uranium, so the transitions from or to them are unreliable."]}, "run_times": {"this_property": ["HSE06 single point with band energies, 2 runs (24 atoms, 6 k-points, bands at 8 k-points, spin-polarised): 63 to 70 min each on 32 vCPUs (Intel Xeon).", "PBEsol+U single point, 2 runs (24 atoms, 4 k-points, spin-polarised): 70 s to 5.0 min each on 4 vCPUs (Intel Xeon).", "PBEsol+U search for the lowest filling of the orbitals (24 atoms, 4 k-points, spin-polarised, light settings): 20 min on 4 vCPUs (Intel Xeon).", "r²SCAN+rVV10 single point with independent-particle optics, with its SCF unconverged, 4 runs (24 atoms, 48 k-points, spin-polarised): from 13 min (1 k-point for the optics, 67 empty bands) to 90 min (186 empty bands) on 16 vCPUs, summing to 3.3 h.", "r²SCAN+rVV10 single point with independent-particle optics, 2 runs (24 atoms, 48 k-points, spin-polarised): 39 min (1 k-point for the optics, 67 empty bands) and 2.7 h (186 empty bands, k·p interpolation between the k-points) on 32 vCPUs (Intel Xeon).", "Together these used 232 vCPU-hours."]}}